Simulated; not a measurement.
{"formula": "BaCaGe2", "space_group": "Pnma", "property": "optical response and colour of a metal", "method": {"name": "r²SCAN", "program": "dft", "known_error": "In our tests on 21 metals, its reflectance near 633 nm missed the measured one by 4 percentage points in the median, but by 19 to 28 in copper, TiN and AuAl₂, and in an earlier test by 38 in VN."}, "notes": ["The spectrum is that of independent particles, without local fields or spin–orbit coupling. The free electrons' damping isn't calculated, but taken as 0.1 eV. The transitions between bands are smeared by 0.1 eV, and their lifetimes, which would smooth peaks and dips, are left out.", "A reflectance is a flat surface's at normal incidence, and the colour is that of its mirror reflection in daylight. They and ε are means over polarisations. The film is free-standing and has that mean ε, and the sunlight is AM1.5G. The sphere is far smaller than the wavelength, and a value for a range is a mean over photon energy."], "caution": "Some of these results are doubtful; see the notes after them.", "structure": {"cell": {"a": 9.179, "b": 4.185, "c": 12.158}, "sites": [["Ba", "4c", 0.1173, 0.25, 0.1277], ["Ca", "4c", 0.0072, 0.25, 0.6211], ["Ge", "4c", 0.1837, 0.25, 0.8242], ["Ge", "4c", 0.2229, 0.25, 0.4289]], "relaxed_in": "r²SCAN", "starting_structure": "a calculated one from the Alexandria database"}, "values": {"unscreened_plasma_energy_of_free_electrons_eV": null, "polarisation_of_plasmon_and_onset": "none, as they are those of the mean ε", "lowest_plasmon_eV": null, "interband_onset_eV": null, "reflectance_percent": {"450 nm": 43, "550 nm": 43, "633 nm": 40, "650 nm": 40}, "permittivity_at_633_nm": {"ε1": 13, "ε2": 12}, "interband_ε2": {"0.5 eV": 14, "0.75 eV": 18, "1 eV": 9.9, "1.25 eV": 8.4, "1.5 eV": 6.5, "2 eV": 12, "3 eV": 13, "5 eV": 5.9}, "colour_CIELAB": {"L*": 71, "a*": -2, "b*": -1, "C*": 2}, "sunlight_absorbed_by_an_opaque_piece_percent": 60, "daylight_through_a_10_nm_film_percent": 28, "width_of_hyperbolic_range_eV": 0.0, "absorption_of_a_small_sphere_in_water_um2_per_um3": {"400 to 700 nm": 10, "700 to 1350 nm": 4.5}, "mean_interband_ε2_from_800_to_2500_nm": 12}, "ground_state": {"method": "r²SCAN", "program": "dft", "energy_above_hull_meV_per_atom": 46, "magnetic_order": "none"}, "notes_on_the_results": {"notes": ["In this method it is a semimetal, whose few free carriers depend on how the Fermi level is smeared. Their plasma energy comes out about 1.3 eV (1.2 along a, 1.7 along b and 1.0 along c), which is too rough to count as a value, and the plasmon gets none either.", "Up to 8 eV, the mean ε₂ of the transitions between bands has local peaks of 18 at 0.7 eV and 17 at 2.3 eV. It is already over 1 at 0.3 eV, the lowest energy that is looked at, so no onset is given.", "At 633 nm, by axis, ε is 8.0 + 9.0i along a, 16 + 15i along b and 14 + 12i along c. Depending on the polarisation, it reflects 35% along a, 45% along b and 41% along c, a contrast of 11 points by the unrounded values.", "The absorption of a small sphere of it in water has no strong, clear peak between 0.5 and 5 eV, but rises to 79 μm² per μm³ by 5 eV. The sphere's plasmon needs ε₁ near −3.5 and a small ε₂.", "From 2.73 eV to 3.81 eV, ε₁ is negative for one polarisation and positive for another, and that is the widest of several such stretches. But to count as hyperbolic it has to be larger in size than ε₂ in both, and no such range is 0.05 eV wide. Within that stretch it comes nearest at 3.25 eV, where ε is 6.9 + 17i along a, −5.4 + 14i along b and 5.1 + 13i along c."]}, "run_times": {"this_property": ["r²SCAN single point with independent-particle optics (16 atoms, 144 k-points, 72-point k-mesh for the optics, 263 bands, k·p interpolation between the k-points): 38 s on 16 vCPUs (AMD EPYC)."]}}